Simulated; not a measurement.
{"material": "amorphous Sb₂₇Ge₂₃Te₂₆Se₂₄", "family": "selector and phase-change alloys", "design": {"base": "Te", "second": "Sb", "second_percent": 27, "third": "Se", "third_percent": 24, "fourth": "Ge", "fourth_percent": 23}, "nominal_atomic_percent": {"Ge": 23.0, "Sb": 27.0, "Se": 24.0, "Te": 26.0}, "method": "One cell of this glass, which learned potentials quenched from the melt and DFT then relaxed. One cell's values scatter about the glass's. The melts were cooled under a load, which was chosen to bring six trial glasses near their measured densities. So fast a quench leaves more disorder than a real glass has, and the composition may really crystallise or unmix. VASP then calculated the cells in r²SCAN+rVV10 at one k-point, without spin. A cell counts as relaxed if no force is over 0.15 eV/Å. A learned potential proposes how the ions follow a strain or a field, and directions in which it slides are pinned. That can leave one cell's modulus a fifth too high. The moduli are Voigt's averages, an upper bound. Neighbours are counted within 0.4 Å of the sum of their covalent radii but not across four-membered rings, and their means are over the atoms. The mean bond length averages each kind of bond's median. The formation energy is from the elements' crystals and molecules, whose runs had their own cutoff and k-meshes, with no correction. The electrons' responses are plain r²SCAN's. The spectrum is of independent electrons on a finer mesh, with the empty bands raised by HSE06's shift. Tauc's line is fitted where α is 100,000 to 400,000 per cm. The index is at 1550 nm, from that spectrum alone. The index leaves out the defects' absorption, below the Tauc gap or under 0.25 eV in r²SCAN. A nearly gapless cell's index can be a fifth from the others'.", "check_against_measurements": {"summary": "Against measurements on chalcogenide films and glasses, this method's mean error, and its root-mean-square error in a change, were: density 3% low and 4% (32 cases, and 1 with no value); Young's modulus 14% low and 20% (32 cases); index 7% high and 11% (18 cases); dielectric constant κ 4% high and 24% (8 cases, and 2 with no value); Tauc gap 22% low and 29% (27 cases). Over amorphous materials of all sorts, they were 1% high and 2% for 50 bond lengths, and 1% high and 13% for 53 coordination numbers. Between like materials the Tauc gap did no better than predicting no change. There were too few cases to judge dielectric constant κ. No formation energy or thermal conductivity was compared.", "properties": {"density": {"bar": "met", "least_change_taken_as_resolved": "10%"}, "Young's modulus": {"bar": "missed, with an error in a change of 20%, against a bar of 13% and 44% for predicting no change", "least_change_taken_as_resolved": "22%"}, "refractive index": {"bar": "missed, with an error in a change of 11%, against a bar of 3.5% and 22% for predicting no change", "least_change_taken_as_resolved": "13%"}, "mean bond length": {"bar": "missed, with an error in a change of 2.7% among films, against a bar of 2% and 22% for predicting no change", "least_change_taken_as_resolved": "4%"}, "mean coordination number": {"bar": "missed, with an error in a change of 13% (15% among films), against a bar of 10% and 69% for predicting no change", "least_change_taken_as_resolved": "17%"}}, "failed": {"Tauc gap, between like materials": "an error in a change of 29%, against a bar of 9% and 24% for predicting no change"}}, "atoms_in_the_cell": {"Ge": 22, "Sb": 26, "Se": 23, "Te": 25}, "density_g_per_cm3": 5.443, "youngs_modulus_gpa": 24.058, "mean_coordination": 2.812, "mean_bond_length_angstrom": 2.699, "formation_energy_ev_per_atom": -0.035, "refractive_index": 4.654, "tauc_gap_ev": 0.581, "bulk_modulus_gpa": 19.521, "shear_modulus_gpa": 9.292, "hse06_gap_between_levels_at_gamma_ev": 0.573, "failures": ["It gave no response to a field. Its Born charges missed their sum rule by over 0.1 e an atom, as a stalled run's can, and it is left out."], "structure_from_the_learned_potential": {"cubic_cell_side_angstrom": 14.276, "positions_angstrom": {"Ge": [[4.709, 7.106, 4.923], [7.172, 3.039, 11.994], [0.955, 0.084, 9.944], [8.483, 3.669, 6.107], [6.064, 13.165, 0.013], [5.728, 5.461, 13.326], [0.522, 1.07, 7.598], [10.798, 1.551, 1.321], [13.914, 0.428, 12.958], [4.772, 11.213, 0.755], [8.186, 12.184, 13.42], [14.228, 13.793, 1.046], [14.046, 4.316, 9.197], [0.611, 7.188, 10.629], [10.465, 11.349, 13.999], [7.684, 6.402, 9.851], [5.573, 0.573, 6.288], [1.856, 0.147, 5.677], [2.0, 1.545, 3.613], [10.857, 3.707, 3.079], [5.955, 9.314, 1.704], [3.173, 7.91, 7.631]], "Sb": [[9.238, 7.098, 12.107], [9.382, 11.389, 10.006], [13.014, 6.815, 8.703], [6.853, 9.334, 7.822], [10.244, 3.746, 9.758], [0.337, 9.76, 6.156], [4.146, 7.465, 1.076], [12.337, 9.774, 3.428], [11.16, 13.158, 8.468], [12.252, 1.454, 6.814], [3.667, 3.489, 2.896], [13.597, 5.042, 13.273], [6.649, 0.828, 1.786], [4.328, 4.062, 6.842], [9.439, 7.409, 5.817], [7.903, 13.544, 5.566], [5.229, 11.084, 11.095], [8.2, 7.834, 1.814], [2.81, 11.707, 2.52], [7.122, 0.503, 10.266], [12.841, 3.692, 4.963], [11.995, 13.98, 4.581], [0.874, 10.82, 10.67], [0.223, 8.403, 1.959], [8.664, 9.568, 4.067], [0.106, 5.666, 2.922]], "Se": [[1.226, 3.339, 7.53], [11.904, 7.699, 4.989], [13.312, 13.318, 11.009], [2.715, 5.135, 4.623], [10.499, 4.708, 7.375], [7.133, 12.849, 3.116], [12.601, 2.561, 9.949], [8.664, 1.32, 0.195], [5.033, 13.556, 12.167], [5.477, 2.676, 4.913], [9.181, 13.559, 11.669], [3.905, 13.242, 5.707], [5.972, 8.211, 9.966], [11.341, 5.851, 11.141], [7.415, 10.226, 12.301], [9.026, 5.038, 4.048], [1.611, 1.359, 11.879], [5.911, 4.897, 10.831], [9.385, 8.942, 8.244], [2.418, 8.637, 10.009], [2.816, 10.14, 6.648], [2.607, 8.679, 3.048], [2.444, 12.518, 9.488]], "Te": [[0.289, 12.562, 4.75], [5.843, 9.72, 4.358], [0.789, 6.879, 6.691], [6.521, 5.94, 6.747], [1.578, 4.787, 11.075], [11.973, 2.224, 13.235], [0.734, 11.311, 0.596], [14.137, 7.939, 12.973], [11.878, 5.663, 1.446], [9.128, 1.002, 8.292], [11.536, 13.1, 1.361], [13.208, 10.358, 8.599], [1.663, 4.721, 0.741], [11.427, 10.381, 11.782], [2.9, 0.184, 1.578], [10.921, 9.062, 0.94], [5.064, 2.87, 13.643], [4.82, 1.639, 8.579], [6.671, 12.181, 8.531], [9.316, 1.417, 4.387], [13.815, 1.961, 2.885], [3.554, 9.904, 13.143], [8.433, 4.927, 13.716], [10.712, 11.822, 6.026], [5.952, 5.954, 2.763]]}}, "structure_relaxed_by_dft": {"cubic_cell_side_angstrom": 14.392, "positions_angstrom": {"Ge": [[4.775, 7.286, 5.079], [7.303, 2.918, 12.156], [0.939, 0.075, 9.906], [8.566, 3.76, 6.094], [6.171, 13.24, 14.381], [5.863, 5.367, 13.468], [0.509, 1.128, 7.617], [10.914, 1.401, 1.276], [14.025, 0.364, 12.988], [4.828, 11.344, 0.789], [8.284, 12.251, 13.517], [14.353, 13.941, 1.003], [14.162, 4.394, 9.26], [0.614, 7.309, 10.741], [10.548, 11.353, 14.115], [7.832, 6.436, 10.044], [5.614, 0.733, 6.369], [1.899, 0.222, 5.7], [2.063, 1.626, 3.625], [10.954, 3.634, 3.35], [5.924, 9.438, 1.831], [3.197, 8.076, 7.707]], "Sb": [[9.334, 7.071, 12.354], [9.433, 11.437, 10.037], [13.157, 6.923, 8.789], [6.898, 9.319, 7.97], [10.33, 3.868, 9.776], [0.3, 9.851, 6.231], [4.024, 7.647, 1.237], [12.516, 9.809, 3.348], [11.185, 13.242, 8.496], [12.327, 1.45, 6.813], [3.609, 3.651, 2.813], [13.598, 5.017, 13.403], [6.712, 0.84, 1.767], [4.34, 4.175, 6.795], [9.6, 7.442, 5.843], [7.916, 13.773, 5.644], [5.272, 11.086, 11.235], [8.087, 7.794, 1.819], [2.851, 11.932, 2.535], [7.188, 0.364, 10.324], [13.082, 3.718, 5.137], [12.176, 14.064, 4.565], [0.833, 10.99, 10.767], [0.27, 8.394, 1.915], [8.748, 9.534, 4.011], [0.02, 5.678, 2.887]], "Se": [[1.305, 3.375, 7.716], [12.073, 7.72, 4.832], [13.428, 13.388, 10.962], [2.598, 5.151, 4.617], [10.643, 4.751, 7.358], [7.139, 13.022, 3.198], [12.674, 2.687, 10.014], [8.761, 1.209, 0.148], [5.064, 13.572, 12.268], [5.497, 2.74, 4.926], [9.239, 13.626, 11.714], [3.963, 13.453, 5.833], [6.029, 8.172, 10.12], [11.43, 5.898, 11.249], [7.466, 10.285, 12.422], [9.213, 5.245, 4.135], [1.541, 1.385, 11.829], [6.105, 4.845, 10.987], [9.409, 9.06, 8.382], [2.419, 8.775, 10.117], [2.788, 10.278, 6.683], [2.554, 8.817, 3.178], [2.41, 12.619, 9.464]], "Te": [[0.35, 12.701, 4.775], [5.958, 9.813, 4.528], [0.814, 6.978, 6.801], [6.615, 6.063, 6.828], [1.566, 4.906, 11.136], [12.006, 2.092, 13.25], [0.804, 11.458, 0.613], [14.116, 7.949, 13.09], [11.939, 5.56, 1.388], [9.202, 1.023, 8.347], [11.682, 13.115, 1.336], [13.323, 10.442, 8.679], [1.669, 4.738, 0.714], [11.511, 10.454, 11.866], [2.952, 0.229, 1.573], [11.003, 9.034, 0.95], [5.089, 2.78, 13.716], [4.871, 1.864, 8.618], [6.706, 12.238, 8.611], [9.286, 1.52, 4.291], [13.956, 2.024, 2.999], [3.61, 9.948, 13.343], [8.609, 4.812, 13.86], [10.777, 11.935, 6.017], [5.922, 6.06, 2.89]]}}, "run_times": ["melt and quench on a learned NEP in LAMMPS, and an anneal on PET-MAD-S 1.6, 6 runs (96 to 104 atoms): 1,090 to 1,253 s each on 4 vCPUs (AMD EPYC).", "r²SCAN+rVV10 relaxation in VASP, 6 runs (96 to 104 atoms): 453 to 3,054 s each on 16 vCPUs (AMD EPYC).", "r²SCAN response to a field in VASP, with no result, 2 runs: 3,677 to 15,307 s each on 16 vCPUs (AMD EPYC, Intel Xeon).", "r²SCAN+rVV10 elastic constants in VASP, 6 runs (96 to 104 atoms): 642 to 1,250 s each on 16 vCPUs (AMD EPYC, Intel Xeon).", "HSE06 levels in VASP, 4 runs (96 to 104 atoms): 164 to 304 s each on 16 vCPUs (AMD EPYC, Intel Xeon).", "r²SCAN optical spectrum in VASP, 4 runs (96 to 104 atoms): 529 to 835 s each on 16 vCPUs (AMD EPYC, Intel Xeon).", "r²SCAN response to a field in VASP, 2 runs (96 to 104 atoms): 4,219 to 6,132 s each on 16 vCPUs (AMD EPYC).", "r²SCAN+rVV10 force constants in VASP (104 atoms): 442 s on 16 vCPUs (Intel Xeon)."]}